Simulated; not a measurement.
{"material": "amorphous Zr₇₃Ni₁₄Cu₁₃", "family": "amorphous metals", "design": {"base": "Zr", "second": "Cu", "second_percent": 13, "third": "Ni", "third_percent": 14, "fourth": null, "fourth_percent": 0}, "nominal_atomic_percent": {"Cu": 13.0, "Ni": 14.0, "Zr": 73.0}, "method": "One cell of this glass, which learned potentials quenched from the melt and DFT then relaxed. One cell's values scatter about the glass's. So fast a quench leaves more disorder than a real glass has, and the composition may really crystallise or unmix. VASP then calculated the cells in r²SCAN at one k-point, without spin. A cell counts as relaxed if no force is over 0.15 eV/Å. For the moduli, our DFT code relaxed the atoms of this cell further, to a tolerance of 0.01 eV/Å, in r²SCAN at one k-point, at VASP's volume and with spin treated as in VASP. No atom moved by more than 0.10 Å. Our DFT code then relaxed the atoms again under each of six strains, at ±1%. A cell gives no moduli if an atom then moves by over 0.15 Å. One k-point is coarse for a metal, so a finer mesh could move the moduli either way. The moduli are Voigt's averages, an upper bound. Neighbours are counted within the mean of their solid-angle shells, and their means are over the atoms. The mean bond length averages each kind of bond's median. The formation energy is from the elements' crystals and molecules, whose runs had their own cutoff and k-meshes, with no correction.", "check_against_measurements": {"summary": "Against measurements on amorphous metals, this method's mean error, and its root-mean-square error in a change, were: density 3% high and 9% (31 cases); Young's modulus 9% low and 17% (58 cases, and 2 with no value). Over amorphous materials of all sorts, they were 1% high and 2% for 50 bond lengths, and 1% high and 13% for 53 coordination numbers. No formation energy or thermal conductivity was compared. Magnetisations were compared almost only for alloys rich in Fe, Co and Ni. The spins start parallel, so a dilute alloy can keep a moment here and really be no ferromagnet, as Co₄₅Y₅₅ did, with 0.12 T. Moduli for which DFT relaxed the atoms under strain, as here, weren't compared with measurements. In those that were, a learned potential proposed how the atoms shift, which relaxes them less fully, and so gives stiffer values. So this record's method is probably further below measured moduli, on average, than that comparison shows.", "properties": {"density": {"bar": "missed, with an error in a change of 9%, against a bar of 5.5% and 80% for predicting no change", "least_change_taken_as_resolved": "10%"}, "Young's modulus": {"bar": "unchecked", "least_change_taken_as_resolved": "22%"}}}, "atoms_in_the_cell": {"Cu": 12, "Ni": 14, "Zr": 71}, "density_g_per_cm3": 6.94, "youngs_modulus_gpa": 43.663, "mean_coordination": 12.433, "mean_bond_length_angstrom": 3.051, "formation_energy_ev_per_atom": -0.065, "bulk_modulus_gpa": 104.835, "shear_modulus_gpa": 15.261, "failures": [], "structure_from_the_learned_potential": {"cubic_cell_side_angstrom": 12.441, "positions_angstrom": {"Cu": [[4.173, 7.395, 2.832], [7.843, 7.812, 8.19], [2.575, 7.525, 10.224], [7.863, 2.33, 11.919], [2.314, 4.317, 7.408], [7.449, 2.459, 6.94], [8.978, 9.715, 9.564], [11.413, 0.452, 2.812], [12.159, 6.916, 7.705], [11.807, 3.303, 9.765], [1.828, 6.456, 4.645], [11.222, 7.73, 0.955]], "Ni": [[5.5, 11.867, 10.253], [9.36, 4.146, 6.494], [5.88, 1.099, 12.189], [0.484, 1.205, 10.707], [4.568, 5.318, 7.762], [10.038, 1.706, 6.327], [11.311, 2.528, 1.408], [6.778, 9.646, 10.867], [11.694, 10.861, 7.755], [1.893, 1.694, 6.91], [4.84, 10.688, 6.188], [6.784, 0.547, 8.301], [9.184, 5.411, 3.686], [8.658, 4.187, 10.573]], "Zr": [[11.069, 7.893, 10.646], [1.656, 3.689, 4.938], [10.736, 5.046, 11.824], [3.249, 8.922, 4.899], [10.204, 8.787, 7.297], [6.225, 8.146, 0.675], [6.16, 11.187, 0.521], [3.341, 0.439, 4.994], [4.132, 0.16, 8.097], [0.554, 0.056, 0.515], [5.575, 7.747, 6.666], [9.005, 9.616, 12.375], [2.552, 6.885, 7.323], [0.997, 6.502, 12.428], [1.566, 11.212, 6.653], [3.388, 9.683, 1.548], [10.539, 1.906, 11.511], [6.57, 10.294, 8.382], [9.012, 0.844, 4.112], [2.18, 2.469, 9.248], [6.536, 4.998, 11.742], [11.607, 5.959, 5.37], [8.267, 10.457, 2.772], [6.102, 5.183, 2.282], [4.639, 2.882, 6.869], [5.362, 10.71, 3.563], [10.824, 3.251, 4.147], [4.054, 9.748, 11.196], [6.71, 7.811, 3.641], [7.404, 3.656, 4.654], [11.084, 11.199, 10.566], [8.031, 12.29, 10.577], [7.782, 9.817, 5.596], [8.888, 3.512, 1.647], [11.892, 5.209, 2.299], [6.621, 1.308, 2.304], [11.261, 10.268, 1.876], [4.454, 2.945, 3.669], [0.308, 8.782, 5.499], [8.276, 7.153, 10.704], [5.326, 7.379, 9.791], [1.162, 3.398, 12.131], [1.052, 7.987, 2.635], [0.685, 9.008, 8.928], [3.91, 6.644, 0.134], [0.054, 1.002, 5.202], [9.161, 2.537, 8.776], [3.739, 4.727, 10.217], [3.45, 0.638, 11.47], [3.62, 9.564, 8.241], [4.436, 5.551, 5.041], [2.666, 5.087, 2.363], [3.727, 0.369, 1.92], [1.661, 11.635, 9.752], [5.879, 2.34, 9.843], [8.416, 6.506, 5.896], [0.916, 9.539, 12.046], [10.077, 5.597, 8.625], [0.754, 5.526, 9.65], [10.137, 8.202, 3.913], [12.013, 3.59, 7.13], [9.108, 12.017, 7.532], [8.836, 6.673, 1.436], [11.858, 0.854, 8.333], [4.398, 3.159, 0.512], [10.734, 10.988, 5.099], [1.342, 11.068, 3.454], [6.383, 0.421, 5.628], [6.989, 5.016, 8.363], [9.33, 0.159, 0.973], [1.276, 2.225, 2.502]]}}, "structure_relaxed_by_dft": {"cubic_cell_side_angstrom": 12.448, "positions_angstrom": {"Cu": [[4.158, 7.384, 2.869], [7.794, 7.74, 8.087], [2.604, 7.476, 10.183], [7.784, 2.36, 11.895], [2.261, 4.218, 7.436], [7.396, 2.49, 6.936], [9.056, 9.767, 9.572], [11.483, 0.419, 2.913], [12.133, 6.891, 7.706], [11.803, 3.294, 9.729], [1.883, 6.443, 4.524], [11.374, 7.766, 0.975]], "Ni": [[5.494, 11.849, 10.288], [9.32, 4.144, 6.472], [5.828, 1.088, 12.087], [0.399, 1.228, 10.769], [4.447, 5.256, 8.031], [10.008, 1.733, 6.339], [11.345, 2.535, 1.385], [6.878, 9.722, 10.936], [11.588, 10.735, 7.885], [1.803, 1.545, 7.031], [4.911, 10.629, 6.232], [6.698, 0.507, 8.32], [9.254, 5.43, 3.557], [8.633, 4.228, 10.545]], "Zr": [[11.063, 7.891, 10.673], [1.726, 3.734, 4.927], [10.749, 5.078, 11.766], [3.286, 9.012, 4.945], [10.107, 8.699, 7.245], [6.229, 8.222, 0.597], [6.098, 11.251, 0.563], [3.291, 0.358, 5.095], [4.093, 0.074, 8.183], [0.535, 0.042, 0.545], [5.535, 7.701, 6.615], [9.081, 9.652, 12.436], [2.499, 6.799, 7.165], [1.004, 6.447, 12.371], [1.412, 11.146, 6.7], [3.434, 9.837, 1.553], [10.423, 1.953, 11.404], [6.539, 10.181, 8.488], [8.986, 0.741, 4.232], [2.189, 2.387, 9.299], [6.518, 5.01, 11.733], [11.638, 5.944, 5.346], [8.346, 10.575, 2.739], [6.24, 5.328, 2.327], [4.636, 2.867, 6.896], [5.419, 10.942, 3.541], [10.747, 3.226, 4.031], [4.121, 9.779, 11.125], [6.692, 8.065, 3.522], [7.433, 3.585, 4.581], [11.099, 11.24, 10.692], [8.022, 12.296, 10.648], [7.765, 9.872, 5.6], [8.958, 3.709, 1.448], [11.976, 5.216, 2.276], [6.853, 1.475, 2.071], [11.366, 10.253, 1.958], [4.603, 2.815, 3.785], [0.299, 8.737, 5.47], [8.25, 7.196, 10.668], [5.279, 7.256, 9.762], [1.149, 3.344, 12.192], [1.208, 7.965, 2.573], [0.666, 8.954, 8.951], [3.882, 6.79, 0.194], [0.071, 1.047, 5.236], [9.112, 2.575, 8.754], [3.67, 4.619, 10.473], [3.375, 0.548, 11.542], [3.572, 9.452, 8.228], [4.544, 5.515, 5.036], [2.733, 4.977, 2.294], [3.794, 0.536, 1.967], [1.558, 11.667, 9.761], [5.845, 2.387, 9.786], [8.29, 6.435, 5.651], [0.963, 9.55, 12.021], [10.066, 5.582, 8.615], [0.832, 5.474, 9.602], [10.164, 8.267, 3.946], [11.988, 3.572, 7.098], [9.027, 12.035, 7.603], [8.946, 6.838, 1.436], [11.755, 0.789, 8.322], [4.499, 3.098, 0.55], [10.762, 11.01, 5.249], [1.368, 11.022, 3.522], [6.315, 0.462, 5.674], [6.966, 5.054, 8.261], [9.561, 0.35, 1.07], [1.279, 2.221, 2.515]]}}, "run_times": ["tight r²SCAN relaxation in our DFT code, 6 runs (97 to 103 atoms): 45 to 194 s each on 16 vCPUs (AMD EPYC, Intel Xeon).", "r²SCAN relaxations in our DFT code at a strain of each sign, 26 runs (97 to 103 atoms): 81 to 305 s each on 16 vCPUs (AMD EPYC, Intel Xeon)."]}